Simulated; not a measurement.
{"formula": "Ca2CuF6", "space_group": "P4_2/mnm", "property": "Bader charges", "method": {"name": "r²SCAN+U (U = 3 eV on Cu), with Bader's analysis of the density", "program": "our DFT code", "known_error": "In our tests on over 100 crystals, our DFT code's and VASP's mean charges of an element differed by 0.01 e in the median, and by about 0.3 e at most, in perchlorates, where our DFT code's match a calculation with all the electrons."}, "notes": ["A Bader charge is not an oxidation state: in a salt it's usually smaller, and in an alloy it also counts how the atoms share the space.", "Our own script averages the atoms' charges, and gives any maximum of the density on a bond between two like atoms of a non-metal or metalloid to those atoms.", "The remaining notes are on the crystal's structure and ground state.", "In our tests on five chlorides and bromides, the gap in r²SCAN with a U was up to 1.5 eV too narrow. We have tested no fluoride, whose gap may be several eV too narrow.", "r²SCAN+U can choose the wrong magnetic order, or give one to a crystal that really has none."], "caution": "The crystal's structure or ground state is in some doubt; see the notes after the results.", "structure": {"cell": {"a": 4.96, "c": 10.343}, "sites": [["Ca", "4e", 0, 0, 0.334], ["Cu", "2a", 0, 0, 0], ["F", "4f", 0.2761, 0.2761, 0], ["F", "8j", 0.3128, 0.3128, 0.3424]], "relaxed_in": "r²SCAN+U (U = 3 eV on Cu)", "starting_structure": "a calculated one from the Alexandria database"}, "values": {"mean_charges_e": {"Ca": 1.69, "Cu": 1.48, "F": -0.81}, "mean_basin_volumes_Å3": {"Ca": 11.8, "Cu": 9.1, "F": 15.7}}, "ground_state": {"method": "r²SCAN+U", "program": "our DFT code", "energy_above_hull_meV_per_atom": 95, "magnetic_order": "ferromagnetic", "kind_of_order_is_decided_in_this_method": false}, "notes_on_the_results": {"notes": ["The remaining notes are on the crystal's structure and ground state.", "Another structure of this formula, one built by analogy with a form of Sr₂CuF₆, in space group Cmce, lies 91 meV per atom below the crystal.", "The magnetic order is undecided, since the lowest states are too close to rank with confidence.", "The gap depends on the order: in r²SCAN+U and on the same k-points, another state, with opposed spins and no net moment, has a gap that is 0.11 eV wider."]}, "run_times": {"this_property": ["Our DFT code, r²SCAN+U single point with Bader charges (18 atoms, 144 k-points, spin-polarised): 66 s on 4 vCPUs (Intel Xeon)."]}}